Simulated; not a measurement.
{"subject": "A step of wet etching: the Ge–H bond of Ge(SiH₃)₂(OH)–H, attacked in water by F⁻, with 3 further water molecules", "context": "The cluster is a free molecule that stands for one site of SiGe, with no lattice to hold it. The etchant is met in ammonium fluoride and buffered HF. Clusters and etchants are crossed systematically, so this needn't be a workable etch, and one step's rate isn't a film's etch rate.", "cluster_smiles": "[OH][Ge:1]([SiH3])([SiH3])[H:2]", "etchant_smiles": "[F-:3]", "numbered_atoms": "1 is the centre, 2 leaves it, and 3 or an atom like it attacks. Protons on N, O, S and halogens are free to move, so the names are of the starting forms.", "total_charge": -1, "method": {"search": "A learned potential (OrbMol-v2), with a correction for the solvent that we fitted to DFT, searched at random for the complexes, intermediates and saddles, with protons passing directly or by way of the other molecules. It kept only paths on which the named etchant breaks the named bond, though a water may bind the centre too, and which leave the cluster's other bonds whole. So an attack by another of the molecules, on another bond or on a capping group may be faster. Most of that search ran on a quicker network that we taught to copy the potential, which then refined the lowest. All structures are closed shells, so no path by way of radicals, or of the solid's own electrons and holes, was searched.", "structures_and_vibrations": "B3LYP-D4 in PySCF, in a C-PCM continuum of water with SMD's radii (but at least 2 Å for metals), then converged the lowest candidates, followed each saddle downhill to both its ends by relaxations in short steps, and gave the vibrations, by differences of its forces. Its basis is def2-SVP on H to F, and def2-TZVP on heavier atoms without the main groups' f functions, with diffuse functions on N, chalcogens and halogens. Every structure, vibration and energy here is from DFT or beyond. ", "energies": "Final energies are single points by PySCF, in the def2-TZVPD basis with density fitting, in SMD's continuum of water at 25 °C, with SMD18's radii for Br and I and at least 2 Å for each metal. Elements past Kr have def2's scalar-relativistic core potentials, and there is no other relativity, no spin–orbit coupling and no counterpoise correction. The second continuum is C-PCM, with 1.2 times the van der Waals radii (1.32 Å for H, and at least 2.4 Å for metals) and no surface tensions. The values in a vacuum are on the same structures. There most ions with two or more negative charges don't bind their last electrons, which only the basis holds in. CCSD(T) is a composite estimate of its basis limit in a vacuum, with ωB97M-V's solvation energy added: Hartree–Fock in quadruple zeta, MP2's correlation extrapolated from triple and quadruple zeta (both by PySCF), and Psi4's DLPNO-CCSD(T) less its local MP2 in triple zeta, with its normal cut-offs, but for a tight one on pairs and looser ones on triples. The bases are jun-cc-pV(n+d)Z for H, B to F and Al to Cl, cc-pwCVnZ for the d block, and aug-cc-pwCVnZ less its highest diffuse shell for the heavier p block, with core potentials from Cu on. The d block's outer cores and the heavier p block's d shells are correlated, and other cores are frozen. On 14 small reactions of ours, the local approximation was 0.014 eV (0.6% of their mean size) from canonical CCSD(T) on average, and at most 0.04 eV (3%), and bound every complex a little too weakly.", "charges_and_bond_orders": "Charges, Wiberg's bond orders (both in intrinsic atomic orbitals) and frontier levels are ωB97M-V's in SMD. Atoms are numbered by their lines in that point's own structure, and angles are in degrees.", "free_energies": "A free energy adds to each method's energy the zero-point and thermal terms of a rigid rotor and harmonic oscillator, with Grimme's free-rotor entropy for soft modes, at 1 mol/L. Each state is the lowest arrangement that was found for it, with no symmetry number or entropy of conformers, so values are for one bond. Changes of conformer and of hydrogen bonds, the moves of protons away from an intermediate's centre or within the reactants' and products' complexes, and a metal's uptake of water are all taken to be fast.", "barriers_and_rates": "The barrier is the largest rise in free energy along the path, from the separate reactants, their complex, or any intermediate that is reached before that rise's top. B3LYP-D4, with estimated thermal terms, judges which minima off the path are so reached. But where such a minimum seemed deep enough to raise the barrier, and its way in lay within about 30 kJ/mol of that top, ωB97M-V at 25 °C settles it for all methods. Every method's barrier is along the path that is lowest by ωB97M-V, which needn't be its own lowest. Rates are Eyring's, with no tunnelling or recrossing. The continuum is that of pure water at 25 °C at every temperature, which is a rough stand-in for a hot or concentrated bath, and its own entropy is counted in the energy. Bringing molecules together costs a gas's entropy here, so a barrier from the separate reactants probably grows too fast with temperature, by roughly 15 kJ/mol in 100 K, and these rates give no reliable activation energy."}, "known_errors": "These calculations missed their check against measurements, in every method. On 31 measured rates of molecules in water, ωB97M-V's barriers are 13 kJ/mol (17%) off on average, which is over a hundredfold in rate. It orders 49 of 53 clearly different pairs of molecules' rates rightly, but its differences are about as far off as the measured ones are large. Against 19 etch rates of Si, Ge and their compounds, each taken as one site's barrier, it's 27 kJ/mol (30%) off, and orders only 16 of 21 clear pairs rightly, so it doesn't predict selectivities. Its 22 activation energies are 30 kJ/mol (51%) too low on average. No molecule tested an oxidation, fluoride's attack on Si, or any bond of Si or Ge but Si–O, and nothing tested HfO₂, ZrO₂, a low-k film or any III–V compound but AlN. For bonds of Ge, ωB97M-V rightly makes SiGe slower than Si in TMAH, but with a barrier 40 kJ/mol (46%) too high. That of Ge in H₂O₂ is 57 (83%) too high, which wrongly makes it slower than Si there, though it really etches far faster. In our own tests, three new searches in place of the one, with an earlier and less thorough way of following them up, moved 102 barriers by 4 kJ/mol (6%) on average, 13 of them by over 10, and by at most 26. Converging and vibrating the structures again in a triple-zeta basis on every atom moved 21 smaller cases' barriers by 1.2 kJ/mol (1.4%) on average, and by at most 4. The forces leave out the grid's response. Adding it, on a finer grid, moved 34 structures' free energies by 0.3 kJ/mol on average (0.4% of a typical barrier), and by at most 3.", "separate_reactants": {"about": "The zero of every level is the cluster alone at 1 mol/L, and the etchant together with its waters at 1 mol/L, each in the continuum.", "cluster": {"centre": "Ge2", "centre's_charge": 0.5, "centre's_neighbours": [{"atoms": "Ge2–H6", "group": "H, which leaves", "length_ang": 1.542, "bond_order": 0.95, "charge": -0.08}, {"atoms": "Ge2–O1", "group": "OH", "length_ang": 1.845, "bond_order": 0.73, "charge": -0.89, "hydrogen_bonds_accepted": 0, "angle_from_the_leaving_atom": 101}, {"atoms": "Ge2–Si3", "group": "SiH₃", "length_ang": 2.402, "bond_order": 0.96, "charge": 0.42, "angle_from_the_leaving_atom": 112}, {"atoms": "Ge2–Si4", "group": "SiH₃", "length_ang": 2.402, "bond_order": 0.96, "charge": 0.42, "angle_from_the_leaving_atom": 112}], "highest_filled_eV": -9.269, "lowest_empty_eV": 0.856}, "etchant_with_its_waters": {"molecules": "F⁻ + 3 H₂O", "highest_filled_eV": -11.043, "imaginary_modes_counted_as_real_per_cm": ["44i"]}}, "mechanism": "associative: the centre takes a new group, and the bond breaks afterwards", "lowest_path_found": [{"point": "the reactants' complex", "molecules": "GeSi₂H₈O + F⁻ + 3 H₂O", "free_energy_at_25_C_kJ_per_mol": {"ωB97M-V": 26.0, "PBE0-D3(BJ)": 23.0, "r²SCAN-D4": 20.3, "LC-ωPBE-D3(BJ)": 28.2, "ωB97M-V in C-PCM": 25.7}, "energy_without_thermal_terms_by_ωB97M-V_kJ_per_mol": -40.9, "centre": "Ge2", "centre's_charge": 0.49, "centre's_neighbours": [{"atoms": "Ge2–H5", "group": "H, which leaves", "length_ang": 1.545, "bond_order": 0.95, "charge": -0.08}, {"atoms": "Ge2–O1", "group": "OH", "length_ang": 1.831, "bond_order": 0.75, "charge": -0.88, "hydrogen_bonds_accepted": 1, "angle_from_the_leaving_atom": 103}, {"atoms": "Ge2–Si3", "group": "SiH₃", "length_ang": 2.401, "bond_order": 0.96, "charge": 0.42, "angle_from_the_leaving_atom": 110}, {"atoms": "Ge2–Si4", "group": "SiH₃", "length_ang": 2.403, "bond_order": 0.96, "charge": 0.4, "angle_from_the_leaving_atom": 111}]}, {"point": "held point 1", "what": "No lower saddle was found for this part, in which Ge2–F6 forms. In its place this is the structure relaxed with Ge2–F6 held apart, from which DFT falls to the bonded side when it's let go.", "force_left_on_that_bond_eV_per_ang": 0.14, "free_energy_at_25_C_kJ_per_mol": {"ωB97M-V": 63.1, "PBE0-D3(BJ)": 65.0, "r²SCAN-D4": 61.7, "LC-ωPBE-D3(BJ)": 66.0, "ωB97M-V in C-PCM": 57.3}, "energy_without_thermal_terms_by_ωB97M-V_kJ_per_mol": -3.9, "centre": "Ge2", "centre's_charge": 0.48, "centre's_neighbours": [{"atoms": "Ge2–H5", "group": "H, which leaves", "length_ang": 1.538, "bond_order": 0.95, "charge": -0.07}, {"atoms": "Ge2–O1", "group": "OH", "length_ang": 1.859, "bond_order": 0.7, "charge": -0.85, "hydrogen_bonds_accepted": 1, "angle_from_the_leaving_atom": 100}, {"atoms": "Ge2–Si3", "group": "SiH₃", "length_ang": 2.4, "bond_order": 0.97, "charge": 0.42, "angle_from_the_leaving_atom": 112}, {"atoms": "Ge2–Si4", "group": "SiH₃", "length_ang": 2.398, "bond_order": 0.96, "charge": 0.43, "angle_from_the_leaving_atom": 115}, {"atoms": "Ge2–F6", "group": "F", "length_ang": 3.365, "bond_order": 0, "charge": -0.81, "hydrogen_bonds_accepted": 1, "angle_from_the_leaving_atom": 72}]}, {"point": "intermediate 1", "what": "an adduct", "molecules": "GeSi₂H₈OF⁻ + 3 H₂O", "free_energy_at_25_C_kJ_per_mol": {"ωB97M-V": 41.8, "PBE0-D3(BJ)": 49.5, "r²SCAN-D4": 41.3, "LC-ωPBE-D3(BJ)": 49.5, "ωB97M-V in C-PCM": 34.8}, "energy_without_thermal_terms_by_ωB97M-V_kJ_per_mol": -28.3, "centre": "Ge2", "centre's_charge": 0.5, "centre's_neighbours": [{"atoms": "Ge2–H5", "group": "H, which leaves", "length_ang": 1.536, "bond_order": 0.94, "charge": -0.09}, {"atoms": "Ge2–O1", "group": "OH", "length_ang": 1.921, "bond_order": 0.59, "charge": -0.9, "hydrogen_bonds_accepted": 1, "angle_from_the_leaving_atom": 94}, {"atoms": "Ge2–Si3", "group": "SiH₃", "length_ang": 2.385, "bond_order": 0.97, "charge": 0.43, "angle_from_the_leaving_atom": 115}, {"atoms": "Ge2–Si4", "group": "SiH₃", "length_ang": 2.385, "bond_order": 0.97, "charge": 0.42, "angle_from_the_leaving_atom": 118}, {"atoms": "Ge2–F6", "group": "F", "length_ang": 2.353, "bond_order": 0.17, "charge": -0.73, "hydrogen_bonds_accepted": 1, "angle_from_the_leaving_atom": 82}]}, {"point": "saddle 1", "what": "Between the two ends of its descents, Ge2–H5 breaks, H10 moves from O1 to O9 and H22 moves from O9 to H5.", "unstable_mode_per_cm": "771i", "that_mode_mostly_changes": ["O9–H22", "H5–H22"], "free_energy_at_25_C_kJ_per_mol": {"ωB97M-V": 145.1, "PBE0-D3(BJ)": 137.5, "r²SCAN-D4": 121.8, "LC-ωPBE-D3(BJ)": 153.4, "ωB97M-V in C-PCM": 134.5}, "energy_without_thermal_terms_by_ωB97M-V_kJ_per_mol": 86.2, "centre": "Ge2", "centre's_charge": 0.83, "centre's_neighbours": [{"atoms": "Ge2–H5", "group": "H₂, which leaves", "length_ang": 2.172, "bond_order": 0.19, "charge": -0.29}, {"atoms": "Ge2–O1", "group": "OH", "length_ang": 1.824, "bond_order": 0.74, "charge": -0.87, "hydrogen_bonds_accepted": 1, "angle_from_the_leaving_atom": 87}, {"atoms": "Ge2–Si3", "group": "SiH₃", "length_ang": 2.397, "bond_order": 0.94, "charge": 0.41, "angle_from_the_leaving_atom": 79}, {"atoms": "Ge2–Si4", "group": "SiH₃", "length_ang": 2.395, "bond_order": 0.94, "charge": 0.42, "angle_from_the_leaving_atom": 78}, {"atoms": "Ge2–F6", "group": "F", "length_ang": 1.865, "bond_order": 0.49, "charge": -0.65, "hydrogen_bonds_accepted": 0, "angle_from_the_leaving_atom": 180}], "other_changing_bonds": [{"atoms": "H5–H22", "length_ang": 0.967, "bond_order": 0.52}, {"atoms": "O9–H22", "length_ang": 1.308, "bond_order": 0.35}]}, {"point": "the products' complex", "molecules": "GeSi₂H₈O₂F⁻ + H₂ + 2 H₂O", "free_energy_at_25_C_kJ_per_mol": {"ωB97M-V": 26.6, "PBE0-D3(BJ)": 43.1, "r²SCAN-D4": 24.5, "LC-ωPBE-D3(BJ)": 38.7, "ωB97M-V in C-PCM": 21.2}, "energy_without_thermal_terms_by_ωB97M-V_kJ_per_mol": -23.5, "centre": "Ge2", "centre's_charge": 0.88, "centre's_neighbours": [{"atoms": "Ge2–H5", "group": "H₂, which leaves", "length_ang": 3.333, "bond_order": 0, "charge": 0.0}, {"atoms": "Ge2–O1", "group": "OH", "length_ang": 1.847, "bond_order": 0.69, "charge": -0.86, "hydrogen_bonds_accepted": 1}, {"atoms": "Ge2–Si3", "group": "SiH₃", "length_ang": 2.391, "bond_order": 0.93, "charge": 0.4}, {"atoms": "Ge2–Si4", "group": "SiH₃", "length_ang": 2.389, "bond_order": 0.94, "charge": 0.41}, {"atoms": "Ge2–F6", "group": "F", "length_ang": 2.307, "bond_order": 0.19, "charge": -0.71, "hydrogen_bonds_accepted": 1}, {"atoms": "Ge2–O8", "group": "OH", "length_ang": 1.876, "bond_order": 0.65, "charge": -0.93, "hydrogen_bonds_accepted": 0}]}], "barrier": {"at_25_C_kJ_per_mol": {"ωB97M-V": 145.1, "PBE0-D3(BJ)": 137.5, "r²SCAN-D4": 121.8, "LC-ωPBE-D3(BJ)": 153.4, "ωB97M-V in C-PCM": 134.5}, "range_over_the_methods_kJ_per_mol": 31.6, "that_range_as_percent_of_ωB97M-V's_barrier": 22, "by_ωB97M-V_it_runs": "from the separate reactants to saddle 1", "its_parts_by_ωB97M-V_kJ_per_mol": {"energy_in_a_vacuum": 10.6, "the_continuum": 75.6, "zero_point_energy": -1.3, "thermal_enthalpy": -4.3, "minus_T_times_entropy": 64.5}, "the_same_rise_by_the_structures'_B3LYP-D4_kJ_per_mol": 144.7}, "rates": [{"celsius": 25, "barrier_by_ωB97M-V_kJ_per_mol": 145.1, "log10_of_the_rate_per_second_with_1_mol_per_L_of_etchant": {"ωB97M-V": -12.6, "PBE0-D3(BJ)": -11.3, "r²SCAN-D4": -8.5, "LC-ωPBE-D3(BJ)": -14.1, "ωB97M-V in C-PCM": -10.8}, "log10_of_the_dilute_rate_constant_from_the_separate_reactants_by_ωB97M-V_L_per_mol_s": -12.6}, {"celsius": 80, "barrier_by_ωB97M-V_kJ_per_mol": 156.4, "log10_of_the_rate_per_second_with_1_mol_per_L_of_etchant": {"ωB97M-V": -10.3, "PBE0-D3(BJ)": -9.1, "r²SCAN-D4": -6.8, "LC-ωPBE-D3(BJ)": -11.5, "ωB97M-V in C-PCM": -8.7}}], "net_reaction": {"about": "That bond's reaction with the neutral reagent, between separate molecules in the continuum with no explicit water, each at 1 mol/L but for water, which is pure. Against eight measured equilibria, ωB97M-V's net reactions are 28 kJ/mol (109%) too favourable for the four in which HF replaces a borate's OH, and 6 (47%) off on average for the rest. Against the NBS tables (Wagman et al., J. Phys. Chem. Ref. Data 11, Suppl. 2, 1982), ωB97M-V in SMD hydrates a lone HF 14 kJ/mol (43%) too weakly, and a water 4 kJ/mol (16%) too strongly, which by itself makes the side with HF too high.", "smiles": "F + [OH][GeH]([SiH3])[SiH3] >> [H][H] + [OH][Ge]([F])([SiH3])[SiH3]", "free_energy_at_25_C_kJ_per_mol": {"ωB97M-V": -47.1, "PBE0-D3(BJ)": -37.5, "r²SCAN-D4": -52.6, "LC-ωPBE-D3(BJ)": -41.3, "CCSD(T)": -39.5, "ωB97M-V in C-PCM": -50.8}, "energy_without_thermal_terms_by_ωB97M-V_kJ_per_mol": -43.3}, "other_saddles_or_held_points": {"about": "These are the structures' own B3LYP-D4 energies, with no thermal terms, above the reactants' complex. None is on the paths above.", "list": [{"between": ["the reactants' complex", "an adduct"], "is_a_saddle": true, "energy_kJ_per_mol": 93.2, "changing_bonds_ang": ["Ge–O 2.51", "F–H 1.02", "O–H 1.26", "O–H 1.53", "O–H 1.17", "O–H 1.03", "O–H 1.40"]}, {"between": ["the products' complex", "a side reaction's product"], "is_a_saddle": true, "energy_kJ_per_mol": 126.0, "changing_bonds_ang": ["Ge–H 2.17", "Ge–F 1.86", "H–H 0.97", "O–H 1.31"]}, {"between": ["the products' complex", "an intermediate with the bond broken and a new group on the centre"], "is_a_saddle": true, "energy_kJ_per_mol": 132.9, "changing_bonds_ang": ["O–H 1.12", "H–H 1.15"]}, {"between": ["intermediate 1", "an intermediate with the bond broken and a new group on the centre"], "is_a_saddle": true, "energy_kJ_per_mol": 148.4, "changing_bonds_ang": ["Ge–H 2.95"]}, {"between": ["the reactants' complex", "an intermediate with the bond broken and a new group on the centre"], "is_a_saddle": false, "energy_kJ_per_mol": 149.2, "changing_bonds_ang": ["Ge–H 3.51"]}]}, "starts_in_the_search": 9743, "series": ["Ge–H, with OH or SiH₃ on the centre, in which what changes is the number of SiH₃ groups on the centre", "M(OH)–H with two M′H₃ groups, in which what changes is the elements M and M′", "Ge(SiH₃)₂(OH)–H with each etchant"], "structures_ang": {"the separate cluster": ["O -0.062 -1.923 1.148", "Ge 0.509 -0.267 0.570", "Si -1.205 1.333 1.089", "Si 1.058 -0.444 -1.761", "H -0.868 -2.200 0.685", "H 1.766 -0.060 1.440", "H -2.443 0.994 0.341", "H -0.759 2.695 0.695", "H -1.500 1.316 2.546", "H -0.163 -0.792 -2.533", "H 1.589 0.853 -2.253", "H 2.079 -1.503 -1.968"], "the reactants' complex": ["O -1.671 -0.106 0.609", "Ge -0.935 -1.340 -0.528", "Si 0.065 -3.086 0.781", "Si 0.573 -0.222 -2.028", "H -2.168 -1.878 -1.286", "F 0.135 1.320 1.780", "O 0.103 3.228 0.037", "O 2.516 0.296 1.784", "O -2.374 2.187 -0.828", "H -0.962 0.409 1.096", "H 1.246 -2.570 1.522", "H 0.507 -4.191 -0.110", "H -0.917 -3.618 1.762", "H -0.166 0.699 -2.929", "H 1.578 0.554 -1.260", "H 1.280 -1.236 -2.855", "H 0.165 2.497 0.720", "H 0.812 3.041 -0.596", "H 2.414 -0.634 1.536", "H 1.588 0.665 1.778", "H -1.534 2.655 -0.628", "H -2.254 1.331 -0.356"], "held point 1": ["O 0.651 -0.961 2.178", "Ge 0.252 -1.076 0.366", "Si 0.570 -3.368 -0.272", "Si 1.670 0.474 -0.791", "H -1.237 -0.693 0.398", "F -0.671 -0.151 -2.735", "O -1.246 2.727 0.576", "O -0.392 1.517 2.954", "O -2.238 1.291 -1.490", "H 1.600 -1.069 2.343", "H 2.003 -3.732 -0.123", "H 0.171 -3.559 -1.690", "H -0.244 -4.267 0.588", "H 1.008 1.755 -1.124", "H 2.249 -0.148 -2.007", "H 2.801 0.774 0.135", "H -0.468 3.186 0.225", "H -1.583 2.187 -0.190", "H -0.694 1.884 2.094", "H 0.010 0.648 2.729", "H -2.634 1.887 -2.142", "H -1.577 0.694 -2.021"], "intermediate 1": ["O 0.673 -0.702 2.231", "Ge 0.231 -0.909 0.373", "Si 0.577 -3.226 -0.077", "Si 1.705 0.622 -0.708", "H -1.233 -0.489 0.570", "F -0.452 -1.023 -1.876", "O -1.561 2.619 0.226", "O -0.149 1.922 2.586", "O -1.979 1.013 -1.967", "H 1.621 -0.836 2.386", "H 1.106 -3.950 1.114", "H 1.559 -3.395 -1.180", "H -0.696 -3.883 -0.478", "H 2.553 -0.109 -1.687", "H 2.621 1.277 0.270", "H 0.975 1.693 -1.430", "H -1.131 3.404 -0.145", "H -1.693 2.016 -0.550", "H -0.619 2.094 1.742", "H 0.174 0.992 2.514", "H -2.888 0.681 -1.963", "H -1.395 0.189 -1.949"], "saddle 1": ["O 0.964 -0.980 -0.848", "Ge 0.531 -0.973 0.924", "Si 0.410 1.216 1.894", "Si -0.793 -2.854 1.593", "H -1.463 -0.349 0.334", "F 2.244 -1.516 1.425", "O 2.350 1.372 -1.499", "O -0.106 2.518 -2.298", "O -1.237 0.162 -1.866", "H 0.183 -0.672 -1.382", "H -0.680 1.204 2.903", "H 1.684 1.597 2.559", "H 0.091 2.207 0.839", "H -1.438 -3.433 0.388", "H -1.838 -2.381 2.535", "H 0.027 -3.902 2.257", "H 1.980 0.497 -1.246", "H 1.551 1.871 -1.782", "H -0.441 3.115 -1.613", "H -0.609 1.660 -2.162", "H -1.973 -0.243 -2.348", "H -1.437 -0.117 -0.605"], "the products' complex": ["O 0.897 -1.768 0.050", "Ge 0.659 -0.039 -0.554", "Si -0.255 -0.024 -2.763", "Si 0.101 1.608 1.084", "H 1.207 2.961 -1.899", "F -1.536 -0.615 -0.139", "O -2.132 -1.477 2.209", "O 2.492 0.316 -0.727", "O 0.566 -2.002 2.840", "H 0.024 -2.192 0.002", "H 0.770 0.321 -3.786", "H -0.798 -1.369 -3.089", "H -1.350 0.975 -2.855", "H -1.017 2.439 0.568", "H -0.320 0.976 2.358", "H 1.253 2.507 1.366", "H -2.496 -0.727 2.702", "H -1.929 -1.114 1.295", "H 0.487 3.206 -1.933", "H 2.906 -0.245 -1.400", "H -0.398 -1.824 2.759", "H 0.869 -1.911 1.910"]}, "run_times": ["search by a learned potential (OrbMol-v2) plus a model of solvation, 4 runs (10 to 22 atoms): 15 to 949 s each on 16 vCPUs (AMD EPYC, Intel Xeon).", "convergence of saddles, with the descents to their ends, by B3LYP-D4 in C-PCM water, in PySCF, 10 runs (22 atoms): 77 to 1,122 s each on 8 vCPUs (AMD EPYC, Intel Xeon).", "relaxation of the lowest candidates by B3LYP-D4 in C-PCM water, in PySCF, 3 runs (22 atoms): 329 to 357 s each on 8 vCPUs (AMD EPYC, Intel Xeon).", "vibrations by B3LYP-D4 in C-PCM water, in PySCF, 5 runs (22 atoms): 467 to 710 s each on 16 vCPUs (AMD EPYC, Intel Xeon).", "def2-TZVPD single points in PySCF, in four functionals in SMD water, and in ωB97M-V also in C-PCM and a vacuum, 15 runs (2 to 22 atoms): 5 to 676 s each on 4 vCPUs (AMD EPYC, Intel Xeon).", "relaxation of the lowest candidates by B3LYP-D4 in C-PCM water, in PySCF, 5 runs (2 to 12 atoms): 12 to 149 s each on 4 vCPUs (AMD EPYC, Intel Xeon).", "vibrations by B3LYP-D4 in C-PCM water, in PySCF, 5 runs (2 to 12 atoms): 4 to 341 s each on 4 vCPUs (AMD EPYC, Intel Xeon).", "search by a learned potential (OrbMol-v2) plus a model of solvation, 2 runs (2 atoms): 11 to 13 s each on 4 vCPUs (AMD EPYC)."]}